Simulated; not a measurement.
{"formula": "Ca8AlSn2", "space_group": "Immm", "property": "optical response and colour of a metal", "method": {"name": "r²SCAN", "program": "dft", "known_error": "In our tests on 21 metals, its reflectance near 633 nm missed the measured one by 4 percentage points in the median, but by 19 to 28 in copper, TiN and AuAl₂, and in an earlier test by 38 in VN."}, "notes": ["The spectrum is that of independent particles, without local fields or spin–orbit coupling. The free electrons' damping isn't calculated, but taken as 0.1 eV. The transitions between bands are smeared by 0.1 eV, and their lifetimes, which would smooth peaks and dips, are left out.", "A reflectance is a flat surface's at normal incidence, and the colour is that of its mirror reflection in daylight. They and ε are means over polarisations. The film is free-standing and has that mean ε, and the sunlight is AM1.5G. The sphere is far smaller than the wavelength, and a value for a range is a mean over photon energy.", "The lowest plasmon is taken as the first energy at which ε₁ rises through zero with an ε₂ under 2, or under 5 if that zero is sharp. The strongest peak of energy loss can lie far higher. Over 8 eV ε₁ often grazes zero, so the plasmon can be many eV wide, and another zero could have counted. Its energy hasn't been tested against measurement."], "values": {"unscreened_plasma_energy_of_free_electrons_eV": 2.41, "least_unscreened_plasma_energy_over_polarisations_eV": 1.58, "polarisation_of_plasmon_and_onset": "along b", "lowest_plasmon_eV": 10.89, "interband_onset_eV": null, "reflectance_percent": {"450 nm": 51, "550 nm": 51, "633 nm": 52, "650 nm": 51}, "permittivity_at_633_nm": {"ε1": 2.9, "ε2": 18}, "interband_ε2": {"0.5 eV": 21, "0.75 eV": 15, "1 eV": 13, "1.25 eV": 13, "1.5 eV": 20, "2 eV": 18, "3 eV": 9.6, "5 eV": 4.3}, "colour_CIELAB": {"L*": 77, "a*": 1, "b*": -1, "C*": 1}, "sunlight_absorbed_by_an_opaque_piece_percent": 51, "daylight_through_a_10_nm_film_percent": 27, "width_of_hyperbolic_range_eV": 0.0, "absorption_of_a_small_sphere_in_water_um2_per_um3": {"400 to 700 nm": 19, "700 to 1350 nm": 5.5}, "mean_interband_ε2_from_800_to_2500_nm": 16}, "structure": {"cell": {"a": 5.464, "b": 7.473, "c": 17.082}, "sites": [["Ca", "4g", 0, 0.2506, 0], ["Ca", "4i", 0, 0, 0.1892], ["Ca", "8l", 0, 0.2344, 0.3622], ["Al", "2b", 0, 0.5, 0.5], ["Sn", "4j", 0.5, 0, 0.3119]], "relaxed_in": "r²SCAN", "starting_structure": "a calculated one from the Alexandria database"}, "ground_state": {"method": "r²SCAN", "program": "dft", "energy_above_hull_meV_per_atom": 88, "magnetic_order": "none"}, "notes_on_the_results": {"notes": ["The free electrons' plasma energy is 2.41 eV (2.4 along a, 3.0 along b and 1.6 along c). The plasmon is given for light polarised along b, where the crystal conducts best. That polarisation's ε₁ first rises through zero at 0.72 eV, but with an ε₂ of 9.2 that is too damped to count as a plasmon. The lowest zero that is sharp, or has little loss, is the plasmon at 10.89 eV.", "Up to 8 eV, the mean ε₂ of the transitions between bands has a local peak of 21 at 1.6 eV. For light polarised along b, the ε₂ of the transitions between bands is already over 1 at 0.3 eV, the lowest energy that is looked at, so no onset is given. A clear window, in which it stays under 1 just above the plasmon, is looked for only where the plasmon lies under 5 eV.", "At 633 nm, by axis, ε is 11 + 18i along a, 1.5 + 20i along b and −4.0 + 16i along c. Depending on the polarisation, it reflects 47% along a, 52% along b and 55% along c, a contrast of 8 points.", "The absorption of a small sphere of it in water has no strong, clear peak between 0.5 and 5 eV, but rises to 109 μm² per μm³ by 5 eV. The sphere's plasmon needs ε₁ near −3.5 and a small ε₂.", "From 1.64 eV to 2.29 eV, ε₁ is negative for one polarisation and positive for another, and that is the widest of several such stretches. But to count as hyperbolic it has to be larger in size than ε₂ in both, and no such range is 0.05 eV wide. Within that stretch it comes nearest at 1.92 eV, where ε is 12 + 17i along a, 2.3 + 20i along b and −4.4 + 17i along c."]}, "run_times": {"this_property": ["r²SCAN single point with independent-particle optics (11 atoms, 200 k-points, 100-point k-mesh for the optics, 191 bands, k·p interpolation between the k-points): 1.9 min on 4 vCPUs (AMD EPYC)."]}}